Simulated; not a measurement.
{"formula": "Cs3Ge2Cl7", "space_group": "I4/mmm", "property": "band gap", "method": {"name": "HSE06, without phonons or spin–orbit coupling, but for the values that name the coupling", "program": "dft", "known_error": "In our tests on 31 oxides and halides of Zn, Cd, Ga, In, Ge, Sn or Sb, HSE06's gap was nearly always narrower than the measured one, by 0.55 eV on average."}, "notes": ["Coordinates of k are in the reciprocal axes of the conventional cell."], "structure": {"cell": {"a": 5.226, "c": 27.457}, "sites": [["Cs", "2a", 0, 0, 0], ["Cs", "4e", 0, 0, 0.1822], ["Ge", "4e", 0, 0, 0.4027], ["Cl", "2b", 0, 0, 0.5], ["Cl", "4e", 0, 0, 0.3075], ["Cl", "8g", 0, 0.5, 0.0953]], "relaxed_in": "r²SCAN+rVV10", "starting_structure": "a calculated one from the Alexandria database"}, "values": {"band_gap_eV": 1.82, "gap_type": "direct", "valence_top_at": "zone-boundary point k = (0.5, 0.5, 0)", "conduction_bottom_at": "zone-boundary point k = (0.5, 0.5, 0)", "least_direct_gap_eV": 1.82, "band_gap_with_spin_orbit_eV": 1.76}, "ground_state": {"method": "r²SCAN+rVV10", "program": "dft", "energy_above_hull_meV_per_atom": 18, "band_gap_eV": 1.36, "magnetic_order": "none"}, "notes_on_the_results": {"notes": ["The gap with spin–orbit coupling is HSE06's, less the 0.06 eV that the coupling takes from the gap in r²SCAN on this structure."]}, "run_times": {"this_property": ["HSE06 single point with band energies (12 atoms, 49 k-points, bands at 2 k-points): 24 s on 16 vCPUs (Intel Xeon).", "r²SCAN single point, 2 runs (12 atoms): 8 s (25 k-points) and 14 s (100 k-points) on 4 vCPUs (Intel Xeon).", "r²SCAN single point with band energies, 4 runs (12 atoms, 25 k-points): from 5 s (bands at 7 k-points) to 18 s (bands at 29 k-points) on 4 vCPUs, summing to 44 s.", "r²SCAN+SOC single point with band energies (12 atoms, 25 k-points, with a search for the band edges over many further k-points): 10 s on 16 vCPUs (Intel Xeon).", "Together these used 13 vCPU-minutes.", "Of these, the runs added for a study of the band edges with spin–orbit coupling (methods run: r²SCAN, r²SCAN+SOC) used 7.1 vCPU-minutes.", "A calculation may also rest on runs that weren't added for it."]}}